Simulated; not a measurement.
{"formula": "Mn4FeCo3", "space_group": "Immm", "property": "plasma frequency and Fermi velocity", "method": {"name": "r²SCAN", "program": "The DFT code and BoltzTraP2 26.3.1", "known_error": "In our tests on 28 metals, its plasma frequencies missed the measured ones by 13% in the median and were mostly too high, most of all in the magnets Fe and FeSn, at 1.7 and 2.6 times the measured."}, "notes": ["BoltzTraP2 interpolated the bands from 3363 irreducible k-points. The sums over the Fermi surface are at 300 K, without spin–orbit coupling. The plasma frequency is Drude's, unscreened. All electrons are taken to have one mean free path λ, which isn't calculated. Correlations that make electrons heavier are left out.", "These are the figures of the magnetic order that is given, and can change much with that order.", "The remaining notes are on the crystal's structure and ground state.", "r²SCAN puts the magnetic metals Cr, Fe and Co too low in energy beside many of their compounds, so one that has been made can seem unstable, most of all where that element is among its competing phases.", "r²SCAN can give a metal moments that are too large, or that the real one lacks, and can choose the wrong order.", "r²SCAN's large moments on Mn made several metals' volumes over 5% too large in our tests."], "structure": {"cell": {"a": 2.934, "b": 4.081, "c": 16.163}, "sites": [["Mn", "4i", 0, 0, 0.2507], ["Mn", "4j", 0.5, 0, 0.3781], ["Fe", "2a", 0, 0, 0], ["Co", "2c", 0.5, 0.5, 0], ["Co", "4j", 0.5, 0, 0.1234]], "relaxed_in": "r²SCAN", "starting_structure": "a calculated one from the Alexandria database"}, "values": {"plasma_frequency_eV": 2.3, "rms_fermi_velocity_1e5_m_per_s": 3.17, "resistivity_times_mean_free_path_1e-16_ohm_m2": 33.9, "lowest_plasma_frequency_eV": 0.76, "highest_plasma_frequency_eV": 3.09, "resistivity_times_mean_free_path_along_best_axis_1e-16_ohm_m2": 21.0, "resistivity_times_mean_free_path_along_worst_axis_1e-16_ohm_m2": 231}, "ground_state": {"method": "r²SCAN", "program": "dft", "energy_above_hull_meV_per_atom": 58, "magnetic_order": "antiferromagnetic"}, "notes_on_the_results": {"notes": ["The plasma frequency is 3.09 eV along a, 2.39 along b and 0.76 along c, with a root mean square of 2.30. On their own k-mesh, these sums have 0.24 states per eV and atom at the Fermi level.", "The resistivity times λ is 21.0 × 10⁻¹⁶ Ω m² along a, 27.4 along b and 231 along c, with a harmonic mean of 33.9.", "The remaining notes are on the crystal's structure and ground state.", "The crystal's relaxation began in space group C2/m with 8 atoms in the primitive cell, and ended within 0.03 Å of the higher symmetry of space group Immm."]}, "run_times": {"this_property": ["r²SCAN single point with band energies, 22 runs (16 atoms, 432 k-points, spin-polarised): from 44 s (bands at 84 k-points) to 83 s (bands at 320 k-points) on 16 vCPUs (AMD EPYC), summing to 24 min.", "BoltzTraP2, band interpolation and Boltzmann transport, 4 runs (16 atoms, 18 bands): from 5 s (84 irreducible k-points) to 16 s (1,308 irreducible k-points) on 4 vCPUs (AMD EPYC), summing to 34 s.", "BoltzTraP2, band interpolation and Boltzmann transport (16 atoms, 18 bands, 3,363 irreducible k-points): 58 s on 32 vCPUs (AMD EPYC).", "Together these used 6.9 vCPU-hours."]}}